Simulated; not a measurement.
{"formula": "Li3Cu2F7", "space_group": "Cmc2_1", "property": "relaxed structure and formation energy", "method": {"name": "r²SCAN", "program": "dft", "known_error": "On oxides and halides in our tests, it missed measured formation enthalpies by 0.07 eV per atom and volumes by 1% on average. Its competing phases and elements may have used any of our builds. Put on one zero, their energies agreed within 0.13 meV per atom in nine of ten, but about one magnetic run in fifty ended in another state."}, "notes": ["A learned potential took the relaxation's first steps, and DFT finished it. No distortion of lower symmetry was looked for, except any that an order of spins or orbitals brings, so the crystal may be unstable against one.", "The hull is built from a list of measured and predicted phases of these elements, in the same method. Most of those were relaxed by a learned potential and then loosely by DFT, which in a few left the potential's cell as it was.", "In our tests the cohesive energies of 22 transition metals missed by 0.4 eV per atom on average, and a compound carries its elements' errors in proportion.", "A label such as Li1 counts that element's sites, in the structure's order.", "The formation energy is relative to bcc Li, fcc Cu and F₂ molecules.", "r²SCAN can choose the wrong magnetic order, or give one to a crystal that really has none."], "caution": "Some of these results are doubtful; see the notes after them.", "values": {"formation_energy_eV_per_atom": -2.47, "energy_above_hull_meV_per_atom": 32, "cohesive_energy_eV_per_atom": 4.03, "band_gap_eV": 1.35, "gap_is_direct": true, "least_direct_gap_eV": 1.35, "density_g_per_cm3": 3.83, "volume_Å3_per_atom": 10.14, "magnetic_order": "antiferromagnetic", "kind_of_order_is_decided_in_this_method": true, "net_moment_μB_per_formula_unit": 0.0, "dimensions_of_bonding": 3, "is_polar": true, "nearest_neighbours_Å": {"Cu–F": 1.87, "Li–F": 1.9}, "neighbours": {"Li1": "6 F (4 at 1.90 to 2.06 and 2 at 2.68 Å) [2 more F at 2.91 Å]", "Li2": "5 F (4 at 1.91 to 1.98 and 1 at 2.41 Å) [1 more F at 2.79 Å]", "Cu": "6 F at 1.87 to 2.23 Å [CuF₆ octahedron, uneven bonds, angles 86 to 95°]", "F1": "2 Li at 1.97 and 2.06 Å and 2 Cu at 2.03 Å", "F2 and F3": "2 Cu (1 at 1.87 and 1 at 2.21 to 2.23 Å) and 2 Li (1 at 1.90 to 1.92 and 1 at 2.41 to 2.68 Å)", "F4": "3 Li (1 at 1.91, 1 at 1.92 and 1 at 1.98 Å) and 1 Cu at 1.98 Å"}, "shortest_distances_of_other_pairs_Å": {"Li–Cu": 2.94, "Li–Li": 3.12, "Cu–Cu": 3.69}, "lowest_mixture_of_other_formulas": [{"formula": "CuF2", "space_group": "P2_1/c", "share_of_atoms": 0.5, "formation_energy_eV_per_atom": -1.833, "structure_is_from": "the Materials Project"}, {"formula": "LiF", "space_group": "Fm-3m", "share_of_atoms": 0.5, "formation_energy_eV_per_atom": -3.171, "structure_is_from": "the Materials Project"}], "energy_above_that_mixture_meV_per_atom": 32}, "structure": {"cell": {"a": 17.685, "b": 5.322, "c": 5.171}, "sites": [["Li", "4a", 0, 0.2251, 0], ["Li", "8b", 0.2024, 0.2941, 0.0579], ["Cu", "8b", 0.1053, 0.2476, 0.5177], ["F", "4a", 0, 0.1273, 0.6155], ["F", "8b", 0.0755, 0.3867, 0.2007], ["F", "8b", 0.1386, 0.1068, 0.8277], ["F", "8b", 0.2083, 0.3674, 0.4325]], "relaxed_in": "r²SCAN", "before_relaxation": {"source": "a calculated one from the Alexandria database", "space_group": "Cmc2_1", "cell": {"a": 17.76, "b": 5.454, "c": 5.283}, "sites": [["Li", "4a", 0, 0.2235, 0], ["Li", "8b", 0.1994, 0.2956, 0.0636], ["Cu", "8b", 0.1057, 0.2473, 0.5184], ["F", "4a", 0, 0.1293, 0.6127], ["F", "8b", 0.0775, 0.3878, 0.1989], ["F", "8b", 0.1371, 0.1023, 0.8286], ["F", "8b", 0.2089, 0.3656, 0.4397]]}}, "notes_on_the_results": {"notes": ["Through its 6 F, Li1 shares edges with 2 Li and 4 Cu, and corners with 2 Li (Li–F–Li 122°) and 4 Cu. Through its 5 F, Li2 shares edges with 1 Li and 2 Cu, and corners with 6 Li (Li–F–Li 107 to 121°) and 3 Cu. Through its 6 F, Cu shares edges with 4 Li, and corners with 5 Li and 5 Cu (Cu–F–Cu 130 to 133°).", "Learned potentials relaxed some other structures of this formula and put them higher, and DFT didn't calculate them, so one may still be lower.", "The band gap is direct, at the zone-boundary point k = (1, 0, 0). The valence bands are as high at a point near k = (1, 0.2, 0), to within 0.01 eV. Here k is in the reciprocal axes of the conventional cell.", "Without a U, the gap in r²SCAN of a compound with moments on an open d shell can be several times too narrow."]}, "run_times": {"relaxation_and_ground_state": ["The learned potential PET-MAD, first guess at the structure, which DFT may not use (24 atoms): 14 s on 4 vCPUs (AMD EPYC).", "r²SCAN single point, 13 runs: from 13 s (24 atoms, 24 k-points, light settings) to 45 s (48 atoms, 12 k-points, spin-polarised, light settings) on 4 vCPUs (Intel Xeon), summing to 6.2 min.", "r²SCAN single point, 12 runs (spin-polarised): from 10 s (48 atoms, 12 k-points, light settings) to 37 s (24 atoms, 200 k-points) on 16 vCPUs (Intel Xeon), summing to 4.0 min.", "r²SCAN relaxation (24 atoms, 72 k-points, spin-polarised, 8 steps): 28 s on 16 vCPUs (Intel Xeon).", "r²SCAN single point with band energies, 2 runs (24 atoms, 200 k-points, spin-polarised): 51 s (bands at 30 k-points) and 66 s (bands at 86 k-points) on 16 vCPUs (Intel Xeon).", "Together these used 2.1 vCPU-hours."]}}